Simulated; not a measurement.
{"formula": "Y3GeSe2", "space_group": "Immm", "property": "optical response and colour of a metal", "method": {"name": "r²SCAN", "program": "dft", "known_error": "In our tests on 21 metals, its reflectance near 633 nm missed the measured one by 4 percentage points in the median, but by 19 to 28 in copper, TiN and AuAl₂, and in an earlier test by 38 in VN."}, "notes": ["The spectrum is that of independent particles, without local fields or spin–orbit coupling. The free electrons' damping isn't calculated, but taken as 0.1 eV. The transitions between bands are smeared by 0.1 eV, and their lifetimes, which would smooth peaks and dips, are left out.", "A reflectance is a flat surface's at normal incidence, and the colour is that of its mirror reflection in daylight. They and ε are means over polarisations. The film is free-standing and has that mean ε, and the sunlight is AM1.5G. The sphere is far smaller than the wavelength, and a value for a range is a mean over photon energy.", "The lowest plasmon is taken as the first energy at which ε₁ rises through zero with an ε₂ under 2, or under 5 if that zero is sharp. The strongest peak of energy loss can lie far higher. Over 8 eV ε₁ often grazes zero, so the plasmon can be many eV wide, and another zero could have counted. Its energy hasn't been tested against measurement."], "caution": "The crystal's structure or ground state is in some doubt; see the notes after the results.", "structure": {"cell": {"a": 4.12, "b": 5.79, "c": 12.386}, "sites": [["Y", "2a", 0, 0, 0], ["Y", "4i", 0, 0, 0.3422], ["Ge", "2d", 0.5, 0, 0.5], ["Se", "4j", 0.5, 0, 0.169]], "relaxed_in": "r²SCAN", "starting_structure": "a calculated one, made by putting other elements into a structure from the Materials Project or the Crystallography Open Database and relaxing it with the learned potential PET-OMat"}, "values": {"unscreened_plasma_energy_of_free_electrons_eV": 4.04, "least_unscreened_plasma_energy_over_polarisations_eV": 3.85, "polarisation_of_plasmon_and_onset": "along b", "lowest_plasmon_eV": 16.47, "interband_onset_eV": null, "reflectance_percent": {"450 nm": 31, "550 nm": 31, "633 nm": 31, "650 nm": 30}, "permittivity_at_633_nm": {"ε1": 7.0, "ε2": 7.2}, "interband_ε2": {"0.5 eV": 5.0, "0.75 eV": 1.2, "1 eV": 0.72, "1.25 eV": 2.5, "1.5 eV": 3.3, "2 eV": 7.2, "3 eV": 7.7, "5 eV": 7.2}, "colour_CIELAB": {"L*": 63, "a*": 0, "b*": 0, "C*": 0}, "sunlight_absorbed_by_an_opaque_piece_percent": 61, "daylight_through_a_10_nm_film_percent": 47, "width_of_hyperbolic_range_eV": 0.0, "absorption_of_a_small_sphere_in_water_um2_per_um3": {"400 to 700 nm": 14, "700 to 1350 nm": 15}, "mean_interband_ε2_from_800_to_2500_nm": 2.0}, "ground_state": {"method": "r²SCAN", "program": "dft", "energy_above_hull_meV_per_atom": 0, "magnetic_order": "none"}, "notes_on_the_results": {"notes": ["The free electrons' plasma energy is 4.04 eV (3.9 along a, 4.3 along b and 4.0 along c). The plasmon is given for light polarised along b, where the crystal conducts best. That polarisation's ε₁ first rises through zero at 1.18 eV, but with an ε₂ of 3.4 that is too damped to count as a plasmon. With such a loss a zero counts only if its width is under a fifth of its energy, and this one's width is 0.29 eV, which depends on the assumed damping. The lowest zero that is sharp, or has little loss, is the plasmon at 16.47 eV. By axis, the lowest plasmons are: none under 8 eV (a zero at 1.15 eV is too damped) along a, none under 8 eV (a zero at 1.18 eV is too damped) along b and 1.22 eV along c.", "Up to 8 eV, the mean ε₂ of the transitions between bands has a local peak of 7.7 at 3.1 eV. For light polarised along b, the ε₂ of the transitions between bands is already over 1 at 0.3 eV, the lowest energy that is looked at, so no onset is given. But it falls under 1 higher up. Counting only energies below 5 eV, it stays there longest from 0.56 eV, and that stretch ends at 1.09 eV. A clear window, in which it stays under 1 just above the plasmon, is looked for only where the plasmon lies under 5 eV.", "At 633 nm, depending on the polarisation, it reflects 29% along a, 30% along b and 34% along c, a contrast of 4 points by the unrounded values.", "Between 0.5 and 5 eV, a small sphere of it in water absorbs with its most prominent peak at 1.08 eV, where its cross-section for each volume is 49 μm² per μm³ and ε is −4.0 + 1.6i for the polarisation that absorbs most. The sphere's plasmon needs ε₁ near −3.5 and a small ε₂.", "From 6.77 eV to 7.22 eV, ε₁ is negative for one polarisation and positive for another, and that is the widest of several such stretches. But to count as hyperbolic it has to be larger in size than ε₂ in both, and no such range is 0.05 eV wide. Within that stretch it comes nearest at 6.99 eV, where ε is −1.0 + 7.2i along a, −0.25 + 7.2i along b and 1.0 + 7.4i along c.", "The remaining notes are on the crystal's structure and ground state.", "Learned potentials relaxed some other structures of this formula and put them higher, and DFT didn't calculate them, so one may still be lower."]}, "run_times": {"this_property": ["r²SCAN single point with independent-particle optics (6 atoms, 432 k-points, 57 empty bands, k·p interpolation between the k-points): 28 min on 4 vCPUs (AMD EPYC)."]}}